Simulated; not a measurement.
{"title": "The resistivity that dilute Ru adds to IrAl", "method": "Plane-wave PAW DFT in our DFT code, at 570 eV with a Fermi–Dirac smearing of 0.1 eV. In a small cell of 64 sites, r²SCAN relaxed each defect from one or more shaken starts with no symmetry, and the lowest end was searched for lower electronic and magnetic states in each functional but LAK, which is run without spin, and only where r²SCAN finds no moment. A moment that gains under 0.01 eV is dropped. That form, and up to two within 0.2 eV of it, were then relaxed with their symmetry held in a large cell of 216 sites at the crystal's own lattice, which chose between them. The resistivity is that of a lone defect in the infinite metal, to all orders in the large cell's self-consistent potential (on 4×4×4 k-points), and is averaged over its equivalent sites and orientations. One at.% is one defect for each 100 of the crystal's atoms. PBEsol, RPBE and LAK take the same structure, scaled to their own volume of the crystal. It's the cold, dilute limit, with no phonons, clusters or Kondo effect, and with no spin–orbit coupling unless that is named.", "our tests": "In our r²SCAN tests on about ten symmetric defects in six good metals, a denser mesh or a smearing of 0.04 eV changed the resistivity by at most 2%, and a cell of half the size by at most 4% (or 5% for one very weak scatterer). On 28 impurities' places, about twice as many fresh starts of the same kinds found nothing lower by more than about 0.01 eV, but other kinds of start often did. The functionals' spread is no bound on the error. Where H, B, C, N, O, F, P, S, Cl or Ar stands for a host atom, it was also searched from farther off that site. That found a lower form or pair at about one site in five, as their records say. Other guests had that search only in a few roomy hosts. About 600 of the searched sites also had a wider search in VASP, which led to a still lower form or pair at about 4% of them, so some of the rest probably have one too.", "lab check": "This method passed its lab check on elemental metals. The main method differed from the measured residual resistivities of 67 solutes and vacancies, in 12 elemental metals, by 30% on average, where our limit for passing is 35%. The 6 vacancies were off by a factor of 1.6 on average (5 too high), and the 12 solutes in cobalt by a factor of 1.6 on average (11 too low). The worst was a magnetic solute, too low by a factor of 4.9 in r²SCAN, but within a quarter in three other functionals. The main method differed from 6 less certain values, among them Ru's only two, by a factor of 2.3 on average. We found no measurement for Rh, Ir or a compound.", "host": {"formula": "IrAl", "structure": "CsCl type", "space group": "Pm-3m (221)", "a, b and c in r²SCAN, Å": [2.994, 2.994, 2.994]}, "defects": [{"defect": "Ru on the Ir site", "the added resistivity in the dilute limit, in µΩ·cm per at.%, as a mean over directions": {"r²SCAN": 0.878, "PBEsol": 0.798, "RPBE": 0.768, "LAK": 1.04}, "the methods' range, as % of their mean": 31, "that resistivity from the small cell, in r²SCAN": {"relaxed": 1.14, "with the host's atoms left on their sites": 1.8, "relaxed, with spin–orbit coupling": 1.79}, "the relaxed defect, in r²SCAN": {"nearest atoms' distances from it, Å (and those of their sites in the perfect crystal)": ["8 Al at 2.57 (2.59)", "6 Ir at 3.01 (2.99)"], "largest move of a host atom, Å": 0.03, "swelling of the crystal at a fixed number of sites, Å³, from the stress": -1.4, "Bader charge, e": -1.92, "host atoms' median Bader charges, e": {"Ir": -2.33, "Al": 2.33}}, "search": {"starts": 1}, "doubts": ["Some of these results are doubtful; see the notes after them."], "notes_on_the_results": {"doubts": ["The small cell's value is 30% higher, so the large one's may not have converged.", "Spin–orbit coupling, which these values lack, raises the small cell's by 57%."]}}, {"defect": "Ru on the Al site", "the added resistivity in the dilute limit, in µΩ·cm per at.%, as a mean over directions": {"r²SCAN": 32.1, "PBEsol": 35.3, "RPBE": 35.9, "LAK": 31.3}, "the methods' range, as % of their mean": 14, "that resistivity from the small cell, in r²SCAN": {"relaxed": 40.7, "with the host's atoms left on their sites": 32.7, "relaxed, with spin–orbit coupling": 57.5}, "the relaxed defect, in r²SCAN": {"nearest atoms' distances from it, Å (and those of their sites in the perfect crystal)": ["8 Ir at 2.65 (2.59)", "6 Al at 2.95 (2.99)"], "largest move of a host atom, Å": 0.06, "swelling of the crystal at a fixed number of sites, Å³, from the stress": 2.8, "Bader charge, e": -0.01, "host atoms' median Bader charges, e": {"Ir": -2.32, "Al": 2.33}}, "search": {"starts": 1}, "doubts": ["Some of these results are doubtful; see the notes after them."], "notes_on_the_results": {"doubts": ["The small cell's value is 27% higher, so the large one's may not have converged.", "Spin–orbit coupling, which these values lack, raises the small cell's by 41%.", "In r²SCAN it lies 0.4 eV above two separate defects, Ru on the Ir site and Ir on the Al site, so it's probably only metastable against parting into those.", "In RPBE the program warns that the defect's disturbance fills the supercell."]}}], "where it sits": {"about": "Each place's energy over the lowest one's, in eV, with any host atom that it replaces returned to the crystal. Vibrations are left out, and this doesn't say how much dissolves. The energies depend on the host's chemical potentials, and are given at the two outer bounds, where one of its own point defects costs nothing. A compound that forms a second phase first can stop an eV or more short of either. A functional is left out if those defects lack it, or if in it they would form by themselves. A place that is lowest at both bounds is lowest at any composition, and otherwise these don't settle it.", "at the bound that is rich in Ir": {"on the Ir site": {"PBEsol": 0.0}, "on the Al site": {"PBEsol": 2.91}}, "at the bound that is rich in Al": {"on the Ir site": {"PBEsol": 0.0}, "on the Al site": {"PBEsol": 3.24}}, "halfway between those": {"on the Ir site": {"PBEsol": 0.0}, "on the Al site": {"PBEsol": 3.07}}}, "series": ["The resistivity of Ru in place of an atom in conductors for wiring", "The resistivity of foreign atoms on the Ir site of IrAl", "The resistivity of foreign atoms on the Al site of IrAl"], "structures, in r²SCAN": {"crystal": {"primitive vectors, Å": [[2.9939, 0.0, 0.0], [0.0, 2.9939, 0.0], [0.0, 0.0, 2.9939]], "atoms, Å": ["Ir 0 0 0", "Al 1.497 1.497 1.497"], "supercell, in primitive vectors": [[3, 3, 3], [-3, 3, -3], [-3, -3, 3]]}, "Ru on the Ir site": {"place in the crystal, Å": [0.0, 0.0, 0.0], "nearest atoms, from there": ["Ru 0 0 0", "Al 1.481 -1.481 -1.481", "Al -1.481 1.481 1.481", "Al 1.481 1.481 1.481", "Al 1.481 1.481 -1.481", "Al 1.481 -1.481 1.481", "Al -1.481 -1.481 -1.481", "Al -1.481 -1.481 1.481", "Al -1.481 1.481 -1.481", "Ir 3.006 0 0", "Ir -3.006 0 0", "Ir 0 0 3.006", "Ir 0 0 -3.006", "Ir 0 3.006 0", "Ir 0 -3.006 0", "Ir 0 2.996 -2.996", "Ir 0 -2.996 2.996", "Ir 0 -2.996 -2.996", "Ir 2.996 2.996 0", "Ir 2.996 -2.996 0", "Ir 2.996 0 2.996", "Ir 2.996 0 -2.996", "Ir -2.996 0 2.996", "Ir -2.996 2.996 0", "Ir 0 2.996 2.996", "Ir -2.996 -2.996 0", "Ir -2.996 0 -2.996"]}, "Ru on the Al site": {"place in the crystal, Å": [1.497, 1.497, 1.497], "nearest atoms, from there": ["Ru 0 0 0", "Ir 1.53 -1.53 -1.53", "Ir 1.53 1.53 -1.53", "Ir 1.53 -1.53 1.53", "Ir -1.53 -1.53 -1.53", "Ir -1.53 -1.53 1.53", "Ir -1.53 1.53 -1.53", "Ir -1.53 1.53 1.53", "Ir 1.53 1.53 1.53", "Al 2.946 0 0", "Al -2.946 0 0", "Al 0 0 2.946", "Al 0 0 -2.946", "Al 0 2.946 0", "Al 0 -2.946 0", "Al 0 3 -3", "Al 0 -3 3", "Al 0 -3 -3", "Al 3 3 0", "Al 3 -3 0", "Al 3 0 3", "Al 3 0 -3", "Al -3 0 3", "Al -3 3 0", "Al 0 3 3", "Al -3 -3 0", "Al -3 0 -3"]}}, "run_times": ["r²SCAN relaxation of the perfect crystal in our DFT code (2 atoms): 7 s on 8 vCPUs (AMD EPYC).", "r²SCAN relaxations from several starts, without symmetry, in our DFT code, 2 runs (64 atoms): 412 to 954 s each on 16 vCPUs (AMD EPYC).", "r²SCAN search for lower electronic states in our DFT code, 2 runs (64 atoms): 300 to 1,283 s each on 16 vCPUs (Intel Xeon 6975P-C).", "PBEsol stresses of the perfect crystal, for its volume, in our DFT code (2 atoms): 11 s on 8 vCPUs (AMD EPYC).", "PBEsol search for lower electronic states in our DFT code, 2 runs (64 atoms): 77 to 378 s each on 16 vCPUs (AMD EPYC, Intel Xeon).", "RPBE stresses of the perfect crystal, for its volume, in our DFT code (2 atoms): 11 s on 8 vCPUs (AMD EPYC).", "RPBE search for lower electronic states in our DFT code, 2 runs (64 atoms): 199 to 235 s each on 16 vCPUs (AMD EPYC, Intel Xeon).", "r²SCAN relaxation in our DFT code, 2 runs (216 atoms): 145 to 162 s each on 16 vCPUs (Intel Xeon 6975P-C, Intel Xeon Platinum 8488C).", "r²SCAN residual resistivity in our DFT code, 6 runs (64 to 216 atoms): 30 to 482 s each on 16 vCPUs (AMD EPYC, AMD EPYC 9R45, Intel Xeon, Intel Xeon 6975P-C).", "PBEsol residual resistivity in our DFT code, 2 runs (216 atoms): 167 to 524 s each on 16 vCPUs (AMD EPYC, Intel Xeon).", "RPBE residual resistivity in our DFT code, 2 runs (216 atoms): 317 to 651 s each on 16 vCPUs (AMD EPYC 9755, Intel Xeon).", "LAK stresses of the perfect crystal, for its volume, in our DFT code (2 atoms): 12 s on 8 vCPUs (AMD EPYC).", "LAK residual resistivity in our DFT code, 2 runs (216 atoms): 333 to 507 s each on 16 vCPUs (Intel Xeon 6975P-C).", "r²SCAN+SOC residual resistivity in our DFT code, 2 runs (64 atoms): 336 to 483 s each on 16 vCPUs (Intel Xeon 6975P-C).", "r²SCAN single point on the perfect supercell in our DFT code, 2 runs (64 to 216 atoms): 9 to 33 s each on 16 vCPUs (AMD EPYC).", "PBEsol single point on the perfect supercell in our DFT code (216 atoms): 27 s on 16 vCPUs (AMD EPYC).", "RPBE single point on the perfect supercell in our DFT code (216 atoms): 29 s on 16 vCPUs (AMD EPYC).", "r²SCAN stresses of the perfect crystal, for its volume, in our DFT code (2 atoms): 9 s on 8 vCPUs (AMD EPYC)."]}